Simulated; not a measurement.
{"formula": "Ni5RhZn6", "space_group": "Cmmm", "property": "orbital make-up of the electronic states", "method": {"name": "r²SCAN, with Löwdin's projections of the states", "program": "our DFT code", "known_error": "In our tests on 61 crystals, our DFT code and VASP agreed within 0.05 eV on a centre and 1 point on a share nine times in ten, but another choice of orbitals often changes a share by 10 to 60% of itself, and typically moves a centre by 0.1 eV, or by 0.3 for an early metal's d and 0.7 for a metal's p."}, "notes": ["Our DFT code projects the states on free atoms' orbitals, made orthogonal by Löwdin's method, and our own script averages over energy, so counts and shares are approximate.", "A shell's centre is the mean energy of the middle 80% of its filled states, over all its element's atoms, and its marks are the means around their 10% and 90% points. Its count includes its share of the bonds, so a formally empty shell has one too.", "In our tests against measurement (in arXiv:1505.05245 and arXiv:2007.11150), r²SCAN put the d states of Zn and Cd 1.6 to 3.2 eV too high.", "Energies are from the Fermi level, and states are counted down to −12 eV, or −17 for Zn 3d. A shell may have gaps between its marks, so its centre is a mean and needn't be a level. Weight in a distant band can pull a mark far out, and the centre too.", "Densities of states are of both spins, and are converged to about 5%, except beside narrow peaks and in dips. Those at the Fermi level are averaged over about 0.1 eV, so beside a steep edge they take in its tail.", "The rest of the states lies in shells that aren't named, such as most elements' outer s, or in no orbital, as between the atoms. Most metals' empty p shells aren't projected on, so their neighbours' counts and shares take in part of that weight."], "values": {"filled_shells": {"Ni 3d": {"electrons_per_atom": 9.1, "centre_eV": -1.81, "lower_mark_eV": -3.4, "upper_mark_eV": -1.0}, "Rh 4d": {"electrons_per_atom": 8.8, "centre_eV": -2.65, "lower_mark_eV": -5.5, "upper_mark_eV": -1.0}, "Zn 3d": {"electrons_per_atom": 10.0, "centre_eV": -7.41, "lower_mark_eV": -7.9, "upper_mark_eV": -6.7}}, "states_at_the_fermi_level_per_eV_per_atom": 0.39, "mean_states_per_eV_per_atom_in_ranges_from_the_fermi_level": {"−1.5 to 0 eV": 1.19, "−0.3 to 0 eV": 0.31, "0 to 0.3 eV": 0.41, "0 to 1.5 eV": 0.37}, "shares_at_the_fermi_level_percent": {"Ni 3d": 55, "Rh 4d": 8, "Zn 3d": 1, "the rest": 36}, "states_at_the_fermi_level_per_eV_per_atom_of_its_element": {"Ni 3d": 0.51, "Rh 4d": 0.36, "Zn 3d": 0.01}}, "structure": {"cell": {"a": 4.023, "b": 12.074, "c": 5.868}, "sites": [["Ni", "2a", 0, 0, 0], ["Ni", "4i", 0, 0.3331, 0], ["Ni", "4j", 0, 0.3325, 0.5], ["Rh", "2d", 0, 0, 0.5], ["Zn", "4l", 0, 0.5, 0.2413], ["Zn", "8n", 0, 0.1696, 0.2463]], "relaxed_in": "r²SCAN", "starting_structure": "a calculated one from the Alexandria database"}, "ground_state": {"method": "r²SCAN", "program": "our DFT code", "energy_above_hull_meV_per_atom": 5, "magnetic_order": "none"}, "notes_on_the_results": {"notes": ["Within 1.5 eV of the Fermi level the density of states, per eV and atom and averaged over about 0.1 eV, is highest (3.55) at −1.20 eV. It stays above half of that from −1.93 to −1.02 eV, which reaches beyond those 1.5 eV. Within 1.5 eV of the Fermi level it is lowest (0.24) at −0.35 eV."]}, "run_times": {"this_property": ["Our DFT code, r²SCAN single point with density of states (12 atoms, 486 k-points, 3,179-point k-mesh for the density of states): 48 s on 16 vCPUs (AMD EPYC)."]}}